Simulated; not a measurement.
{"material": "amorphous Si₀.₆Hf₀.₄O₁.₇₁N₀.₁₉ on Si₃Ge", "family": "amorphous insulators on silicon, germanium and other cubic channels", "design": {"channel": "Si3Ge", "host": "Si", "guest": "Hf", "share": 0.4, "nitrogen": 0.1}, "what": "one cell of amorphous Si₀.₆Hf₀.₄O₁.₇₁N₀.₁₉", "formula": "Hf15N8O64Si23", "method": "Quenched from the melt with the learned potential PET-MAD, which also gave the vibrations, and relaxed with its cell in r²SCAN (our DFT code). The gap with vibrations is from one snapshot, so its difference from the gap at rest is noisy. A gap is at Γ. It passes over one filled level for every 20 anions, and up to as many empty ones that are spread over fewer than ten atoms. The optical permittivity is from r²SCAN in VASP.", "check_against_measurements": {"summary": "This method failed its check, against internal photoemission from one group on 12 channels and photoemission from seven groups on silicon. Between channels, a change in the insulator's conduction edge over the channel's valence edge was 0.68 eV off (root mean square), where 0.5 was allowed and predicting no change gives 0.70. A change of insulator was 0.69 eV off for electrons, against 0.64, and 0.87 for holes, against 0.92. Without silica, both were about twice as far off as predicting no change. Against internal photoemission, the conduction edges of insulators other than silica lay 0.5 eV too low on silicon, on average, and 0.5 eV too high on germanium. Barriers for holes were 0.7 eV too high on average, and Al₂O₃'s and HfO₂'s on silicon 0.9 to 2.3 eV too high. Nine of the alloy channels weren't compared, SiGe among them. The channel's gap, which the barrier for electrons subtracts, is unchecked, as are the density, the permittivity and the bonds.", "properties": {}}, "caveats": ["By our own rule, a cell is partly crystallised if its cations' strongest Bragg peak is over half a perfect crystal's. Glassy ones have 0.15 to 0.4 of it, and some lie between.", "The hybrid's gaps of these glasses can miss those of real films by about 2 eV either way. Silica's is 9.9 eV against a measured 8.9 (Afanas'ev and Stesmans, 2000)."], "quench_ps": 13.8, "partly_crystallised": false, "density_g_cm3": 4.702, "optical_permittivity_zz": 2.931, "gap_ev": {"r2scan": 4.511, "hse06": 5.505, "dielectric_dependent_pbe0": 7.102, "dielectric_dependent_pbe0_with_vibrations": 7.122}, "cations": {"Hf": {"anions_around": 5.733, "median_bond_angstrom": 2.091}, "Si": {"anions_around": 3.957, "median_bond_angstrom": 1.631}}, "largest_force_left_ev_angstrom": 0.028, "structure_from_learned_potential": {"lattice_angstrom": [[11.644, 0.0, 0.0], [0.0, 11.644, 0.0], [0.0, 0.0, 11.644]], "sites_fractional": [["Hf", 0.5113, 0.9343, 0.2882], ["O", 0.7655, 0.7428, 0.1042], ["O", 0.2683, 0.1889, 0.8483], ["Hf", 0.7615, 0.9295, 0.1824], ["O", 0.169, 0.0299, 0.2551], ["O", 0.5951, 0.8563, 0.1382], ["O", 0.652, 0.8709, 0.5578], ["Si", 0.2996, 0.5081, 0.3277], ["O", 0.6112, 0.0657, 0.2069], ["O", 0.8258, 0.0588, 0.0903], ["O", 0.0979, 0.6013, 0.6674], ["O", 0.1946, 0.0888, 0.4752], ["O", 0.7474, 0.5728, 0.7968], ["O", 0.5102, 0.8711, 0.745], ["Si", 0.6371, 0.1955, 0.2451], ["Hf", 0.2086, 0.119, 0.6911], ["O", 0.909, 0.2937, 0.5531], ["O", 0.5927, 0.6823, 0.9684], ["Hf", 0.6115, 0.5019, 0.6972], ["Si", 0.7757, 0.1794, 0.0404], ["O", 0.6726, 0.1483, 0.95], ["Hf", 0.6743, 0.1826, 0.7859], ["Si", 0.9137, 0.1695, 0.6309], ["O", 0.4683, 0.3912, 0.647], ["Si", 0.6908, 0.5803, 0.481], ["O", 0.9976, 0.6648, 0.1684], ["O", 0.4072, 0.2783, 0.0598], ["O", 0.3044, 0.8063, 0.8153], ["O", 0.9812, 0.5026, 0.9267], ["Si", 0.6384, 0.8845, 0.6991], ["Si", 0.3998, 0.2941, 0.1983], ["O", 0.1932, 0.3735, 0.7095], ["O", 0.4912, 0.2268, 0.7927], ["O", 0.8851, 0.6858, 0.6636], ["Si", 0.0188, 0.7091, 0.6277], ["Hf", 0.1435, 0.8165, 0.8542], ["N", 0.3497, 0.2045, 0.595], ["Si", 0.892, 0.4373, 0.5857], ["O", 0.5037, 0.4551, 0.9235], ["N", 0.7575, 0.4721, 0.5508], ["O", 0.8545, 0.2712, 0.9715], ["Si", 0.2788, 0.07, 0.183], ["Hf", 0.3494, 0.0177, 0.4976], ["O", 0.5969, 0.198, 0.603], ["O", 0.0199, 0.7183, 0.4914], ["Hf", 0.8791, 0.2355, 0.3859], ["Si", 0.3822, 0.9134, 0.7763], ["Si", 0.6253, 0.7247, 0.0961], ["Si", 0.2545, 0.5756, 0.9708], ["O", 0.6929, 0.3568, 0.7841], ["Hf", 0.096, 0.4905, 0.7903], ["N", 0.3696, 0.6394, 0.3103], ["O", 0.6071, 0.6267, 0.582], ["Si", 0.1281, 0.7082, 0.1333], ["Si", 0.8114, 0.6966, 0.7802], ["Hf", 0.6727, 0.0553, 0.5023], ["O", 0.5093, 0.0482, 0.4329], ["Si", 0.0662, 0.428, 0.401], ["O", 0.9032, 0.8702, 0.2421], ["N", 0.3184, 0.9813, 0.6635], ["O", 0.3858, 0.9991, 0.891], ["O", 0.3464, 0.4181, 0.2308], ["O", 0.3829, 0.9815, 0.1832], ["O", 0.0436, 0.1347, 0.6546], ["O", 0.1692, 0.6336, 0.8756], ["O", 0.5254, 0.2767, 0.2555], ["N", 0.1722, 0.7656, 0.2596], ["O", 0.7315, 0.249, 0.1572], ["O", 0.2369, 0.0897, 0.0517], ["O", 0.9901, 0.4911, 0.5013], ["O", 0.1196, 0.7967, 0.0262], ["O", 0.9983, 0.1324, 0.3512], ["Si", 0.5224, 0.6423, 0.3116], ["O", 0.1477, 0.3342, 0.464], ["O", 0.8402, 0.1795, 0.7441], ["Si", 0.4771, 0.2504, 0.6519], ["O", 0.9649, 0.3683, 0.3246], ["O", 0.5055, 0.6106, 0.7755], ["O", 0.7229, 0.8029, 0.7679], ["O", 0.379, 0.6327, 0.9734], ["O", 0.9336, 0.4328, 0.7215], ["O", 0.3453, 0.4701, 0.4521], ["O", 0.8434, 0.1015, 0.5285], ["O", 0.8943, 0.7235, 0.8894], ["O", 0.5631, 0.6313, 0.1776], ["O", 0.762, 0.6983, 0.4362], ["O", 0.157, 0.5121, 0.3318], ["O", 0.0542, 0.9267, 0.4195], ["Hf", 0.8291, 0.4177, 0.8869], ["Si", 0.2669, 0.0663, 0.921], ["O", 0.6005, 0.5447, 0.3769], ["N", 0.7086, 0.9377, 0.3612], ["O", 0.6717, 0.0205, 0.6965], ["N", 0.3475, 0.8791, 0.3932], ["Hf", 0.0116, 0.7878, 0.3392], ["O", 0.0612, 0.8163, 0.7066], ["Si", 0.1038, 0.0459, 0.3765], ["Hf", 0.3906, 0.3301, 0.9056], ["Si", 0.4982, 0.5966, 0.9113], ["Hf", 0.2797, 0.3645, 0.5648], ["N", 0.5554, 0.7732, 0.3601], ["O", 0.7073, 0.1911, 0.3699], ["O", 0.2543, 0.4433, 0.9226], ["O", 0.2006, 0.5938, 0.0969], ["Hf", 0.8892, 0.6321, 0.0338], ["O", 0.3166, 0.1918, 0.2426], ["O", 0.1645, 1.0, 0.8499], ["Si", 0.2981, 0.7663, 0.3258], ["Si", 0.6764, 0.8105, 0.4272], ["O", 0.7808, 0.5083, 0.0224]]}, "structure_after_r2scan": {"lattice_angstrom": [[11.566, 0.163, -0.053], [0.163, 11.591, -0.191], [-0.053, -0.191, 11.752]], "sites_fractional": [["Hf", 0.5084, 0.9344, 0.2916], ["O", 0.767, 0.7417, 0.1041], ["O", 0.2653, 0.1895, 0.8584], ["Hf", 0.7601, 0.9283, 0.1825], ["O", 0.1652, 0.0275, 0.2486], ["O", 0.5929, 0.8532, 0.144], ["O", 0.6542, 0.8723, 0.5545], ["Si", 0.2958, 0.5125, 0.3285], ["O", 0.6089, 0.0637, 0.2111], ["O", 0.8167, 0.0548, 0.0857], ["O", 0.1124, 0.583, 0.6594], ["O", 0.1937, 0.0973, 0.4657], ["O", 0.7501, 0.5742, 0.7939], ["O", 0.5098, 0.8759, 0.7369], ["Si", 0.6346, 0.1949, 0.248], ["Hf", 0.2126, 0.1541, 0.6933], ["O", 0.9163, 0.2936, 0.5526], ["O", 0.5908, 0.6803, 0.9725], ["Hf", 0.6144, 0.5045, 0.6944], ["Si", 0.7677, 0.1779, 0.0391], ["O", 0.6648, 0.151, 0.9455], ["Hf", 0.6747, 0.1848, 0.7839], ["Si", 0.9162, 0.1717, 0.6305], ["O", 0.4691, 0.3986, 0.6432], ["Si", 0.6883, 0.5789, 0.4822], ["O", 0.9979, 0.6656, 0.1658], ["O", 0.4095, 0.2721, 0.0673], ["O", 0.3041, 0.8093, 0.8007], ["O", 0.9848, 0.497, 0.9237], ["Si", 0.6394, 0.8862, 0.6944], ["Si", 0.3961, 0.2902, 0.2042], ["O", 0.1893, 0.3493, 0.7103], ["O", 0.4885, 0.233, 0.7871], ["O", 0.8959, 0.6694, 0.6638], ["Si", 0.029, 0.6952, 0.6253], ["Hf", 0.146, 0.818, 0.855], ["N", 0.3515, 0.2166, 0.5852], ["Si", 0.892, 0.4382, 0.585], ["O", 0.5005, 0.4535, 0.9406], ["N", 0.7552, 0.4678, 0.5486], ["O", 0.8467, 0.2686, 0.9734], ["Si", 0.2774, 0.0671, 0.1832], ["Hf", 0.3469, 0.0263, 0.501], ["O", 0.6009, 0.2026, 0.6035], ["O", 0.0289, 0.7162, 0.4919], ["Hf", 0.8782, 0.2373, 0.3876], ["Si", 0.379, 0.9198, 0.7708], ["Si", 0.6263, 0.7213, 0.0998], ["Si", 0.253, 0.5755, 0.9679], ["O", 0.6895, 0.3611, 0.7856], ["Hf", 0.0979, 0.4828, 0.7891], ["N", 0.369, 0.6404, 0.308], ["O", 0.6052, 0.6298, 0.5837], ["Si", 0.1281, 0.7082, 0.1326], ["Si", 0.8171, 0.694, 0.776], ["Hf", 0.6752, 0.0541, 0.5015], ["O", 0.5087, 0.0501, 0.4366], ["Si", 0.0653, 0.431, 0.4017], ["O", 0.9038, 0.8717, 0.2449], ["N", 0.3167, 0.0028, 0.6682], ["O", 0.3831, 0.9977, 0.8922], ["O", 0.3385, 0.4157, 0.2337], ["O", 0.3815, 0.9741, 0.1819], ["O", 0.0468, 0.1361, 0.6582], ["O", 0.1679, 0.6301, 0.871], ["O", 0.5216, 0.2777, 0.2656], ["N", 0.1712, 0.7661, 0.2596], ["O", 0.7218, 0.2479, 0.1567], ["O", 0.2382, 0.0948, 0.055], ["O", 0.9838, 0.4943, 0.5002], ["O", 0.1213, 0.7929, 0.0265], ["O", 0.9919, 0.1265, 0.3476], ["Si", 0.5228, 0.6403, 0.3104], ["O", 0.1533, 0.3438, 0.4671], ["O", 0.8413, 0.1886, 0.7422], ["Si", 0.4784, 0.2575, 0.6475], ["O", 0.9667, 0.3647, 0.3264], ["O", 0.5029, 0.6002, 0.7834], ["O", 0.7287, 0.8032, 0.7582], ["O", 0.3741, 0.6381, 0.9725], ["O", 0.9354, 0.4325, 0.7194], ["O", 0.3447, 0.4794, 0.4519], ["O", 0.8451, 0.1025, 0.5292], ["O", 0.896, 0.7234, 0.8879], ["O", 0.5682, 0.6273, 0.1788], ["O", 0.7622, 0.6924, 0.4382], ["O", 0.1517, 0.5169, 0.3342], ["O", 0.0614, 0.9255, 0.418], ["Hf", 0.8302, 0.4138, 0.886], ["Si", 0.2613, 0.0646, 0.9245], ["O", 0.599, 0.542, 0.3773], ["N", 0.7096, 0.9338, 0.3617], ["O", 0.6739, 0.022, 0.6958], ["N", 0.3474, 0.8856, 0.3922], ["Hf", 0.0119, 0.786, 0.3415], ["O", 0.0655, 0.8019, 0.7088], ["Si", 0.1045, 0.0443, 0.3711], ["Hf", 0.3953, 0.325, 0.9161], ["Si", 0.4962, 0.5931, 0.9181], ["Hf", 0.284, 0.3817, 0.5672], ["N", 0.5552, 0.772, 0.3602], ["O", 0.7084, 0.1903, 0.3699], ["O", 0.2576, 0.4409, 0.918], ["O", 0.1992, 0.5895, 0.0935], ["Hf", 0.8941, 0.6325, 0.0286], ["O", 0.3167, 0.1879, 0.2472], ["O", 0.1565, 0.9944, 0.8655], ["Si", 0.2979, 0.7709, 0.3257], ["Si", 0.6781, 0.8082, 0.425], ["O", 0.7836, 0.5113, 0.0175]]}, "run_times": ["r²SCAN and HSE06 on the channel's crystal in our DFT code (8 atoms): 120 s on 16 vCPUs (Intel Xeon).", "melt, quench and vibrations of the glass with PET-MAD, 6 runs (110 atoms): 2,284 to 2,902 s each on 4 vCPUs (AMD EPYC).", "r²SCAN relaxation of the glass in our DFT code, 6 runs (110 atoms): 137 to 365 s each on 16 vCPUs (AMD EPYC, Intel Xeon).", "levels of the glass in our DFT code, once with HSE06 and twice with dielectric-dependent PBE0, 6 runs (110 atoms): 372 to 637 s each on 16 vCPUs (AMD EPYC, Intel Xeon).", "melt and quench of the insulator on the channel with PET-MAD, 10 runs (228 atoms): 1,138 to 1,678 s each on 16 vCPUs (AMD EPYC).", "r²SCAN relaxation of the stack in our DFT code, 10 runs (228 atoms): 170 to 402 s each on 16 vCPUs (AMD EPYC, Intel Xeon)."]}